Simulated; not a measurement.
{"property": "capture of carriers at a defect's level", "host": "wurtzite ZnO", "formula": "ZnO", "space_group": "P6_3mc", "defect": "Ag on a site of Zn next to Si on a site of Zn", "symbol": "Ag_Zn–Si_Zn", "level": "(+2/+1)", "series": ["Capture at the levels of Ag_Zn–Si_Zn in wurtzite ZnO", "Capture at the (+2/+1) level of Ag_Zn in wurtzite ZnO, alone and with a neighbouring defect", "Capture at the (+2/+1) level of Si_Zn in wurtzite ZnO, alone and with a neighbouring defect"], "method": "Every value is calculated by DFT, and not measured, in our plane-wave PAW DFT code. Each is under its method's name: the screened hybrid HSE06; DD-r²SCAN, which is r²SCAN with a share of 1/ε∞ = 0.229 of unscreened exact exchange; the middle-range hybrid HISS; or plain r²SCAN, whose gap is too narrow. The cell has 140 sites, on r²SCAN's lattice, with one mean-value k-point and smooth cutoffs centred on 510 eV (HSE06 and HISS) and 540 eV (DD-r²SCAN and r²SCAN). Each charge's start came from a search of many sites, shapes and spins in r²SCAN and HSE06, on an earlier build. HSE06 relaxed those starts. To find two states that a downhill path joins, one charge's structure is then given the other charge and relaxed. Each method relaxed both states at those spins, and followed each along the line through the minima, with closed shells kept unpolarised. Lower electronic states were searched for at both minima's structures, and not at the other points. The points take a looser SCF tolerance than the default, which moved a test's energy by under 0.2 meV. Where the carrier leaves its orbital on the defect, the difference of the two curves is extended as a straight line. Levels have Kumagai and Oba's correction (Phys. Rev. B 89, 195205), and count from that method's own band edges. The ions beyond the cell are added, as a second vibration that a point charge displaces, to the relaxation energies, Huang–Rhys factors, light, barriers and cross-sections. Cross-sections follow Alkauskas, Yan and Van de Walle (Phys. Rev. B 90, 075202), on each method's anharmonic curves. All take HSE06's electron–phonon coupling with the bands within 26 meV of the edge, uncorrected for the cell's charge, and a point charge's Sommerfeld factor at HSE06's harmonic mean mass. That analysis is by our own code. There is no spin–orbit coupling, dispersion term, vibrational entropy or narrowing of the gap by vibrations.", "lab_check": {"result": "This kind missed most of the marks that were set before it was compared with measurements. Only its levels passed. The figures are HSE06's, mostly for Si, Ge and GaN, and no gate oxide or silicon nitride was checked.", "levels": "Passed in HSE06 and DD-r²SCAN, and missed in the other two. 55 of 57 were found, and missed by 0.13 eV on average (10% of the gap), and by up to 0.67. DD-r²SCAN's missed by 0.13, HISS's by 0.18 and r²SCAN's by 0.28. Differences within a host missed by 0.14 eV, which is 90% of their mean size, though those over 0.2 eV had the right sign in 93% of pairs. The only three in oxides (Ga₂O₃ and ZnO) were all about 0.4 eV too shallow (34 to 71% of their depth). HSE06's gaps of GaN and AlN are 8% too narrow, and the other hybrids' 5 to 16% too wide. Oxides' gaps may be further off.", "relaxation_energies": "Missed. 20 were too large by 0.17 eV on average (53% of the measured mean), as an offset and not a factor, and the other hybrids' were larger still. In GaN about 0.07 eV of that comes from how the measured ones are defined. Changes within a host were good to 28%, and those over 0.1 eV had the right sign in 96% of pairs. Ten phonon energies were 37% too low, largely as they leave out the ions beyond the cell.", "light": "Missed. All 16 energies were too low, by 0.45 eV on average (17%; DD-r²SCAN's missed by 12% and HISS's by 11%) and by up to 1.3 in ZnO, though changes over 0.2 eV within a host all had the right sign. Ten widths in GaN were within 11% on average, but their order was unreliable.", "cross_sections": "Missed badly. 30 of 44 got a value. The 16 that release under three times their relaxation energy were off by a median factor of 10, and by up to 10⁵. The other 14 were off by a median factor of about 6,000, and by up to 10¹⁰ or more, nearly all too low, as were all 7 at attractive centres.", "barriers": "Missed. The cross-sections' own had a value for only 11, which missed by 0.02 eV on average, or as much as their size. Of the 16 classical barriers on the curves, 8 were under 0.1 eV, and the rest were 0.12 to 2.3 eV. So a high barrier or a small cross-section here doesn't show that the real capture is slow."}, "known_error": "A random sample, of 69 levels of 25 defects, was repeated in HSE06 in a cell about twice as large, at one k-point. In gaps over 2 eV the levels moved by 0.3% of the gap on average, the relaxation energies by 1.5% of their mean and the barriers by 5% of theirs. In narrower gaps those were 1.3%, 7% and 27%, the last mostly in a few cases. Cross-sections typically moved under twofold, but at worst by over 10⁵ (in Ge). By the later, fuller set of those repeats, about one in nine distances between the minima, and one in seven Huang–Rhys factors, moved by 10% or more. Searching 26 crossings in all coordinates changed their barriers by about 20% of their mean, and lowered 5 by over 0.1 eV. In a small cell, VASP's HSE06 repeated 172 sums of the two relaxation energies to 0.3% of their mean in the wider gaps, and to 0.5% in the narrower. In one more it ended in another electronic state, and was 55% higher. A barrier that rests on an extended curve is rough. Searching 61 defects again, with three times the random moves, found a lower state at 7 of their 183 stable charges (4%).", "definitions": "Q is the mass-weighted distance along the straight line from the higher charge's minimum (x = 0) to the lower's (x = 1). A charge's relaxation energy is its energy at the other's structure above its own minimum. Its phonon energy is from the cell's curvature along Q about that minimum, and its Huang–Rhys factor counts the phonons in its relaxation. A barrier on the curves is the least classical energy at which the two states meet, with the carrier at its band's edge. Tunnelling or a crossing off the line can make a real activation energy far lower, and a repulsive centre's field adds to it. Marcus's is (released − λ)²/4λ, for the mean relaxation energy λ, where the two are within twofold. A capture is inverted if it releases more than the final charge's relaxation energy. Light's energies are vertical ones, between the level and that band's edge. They're given where they lie in the gap and both charges keep the carrier on the defect, and don't show that it glows. A width is at half height, for a Gaussian. It takes one vibration along the line for all those in the cell, and so is narrower than they would give wherever soft and stiff ones both take part. A cross-section is for direct capture by many phonons alone, into one final structure, and is the coefficient over √(3kT/m), with the density-of-states mass. It leaves out capture through excited or hydrogen-like states, other vibrations, Auger capture and light, so a real one can be far larger. The carrier is taken to be in its band, though many oxides trap holes by themselves. A host's atom between the sites, with an empty site beside it, has sometimes just swung aside by about 1 Å, with its bonds whole. A small v is a vacancy.", "notes_with_values_in_HSE06_unless_they_name_another_method": ["Some of these results are doubtful; see the notes after them."], "band_gap_eV": {"HSE06": 2.54, "DD-r²SCAN": 3.35, "HISS": 3.46, "r²SCAN": 1.26}, "level_above_valence_band_eV": {"HSE06": 0.39, "DD-r²SCAN": 0.74, "HISS": 0.69, "r²SCAN": -0.19}, "distance_between_the_minima_u½Å": {"HSE06": 3.32, "DD-r²SCAN": 3.14, "HISS": 2.97, "r²SCAN": 2.84}, "longest_move_of_an_atom_Å": {"HSE06": 0.24, "DD-r²SCAN": 0.22, "HISS": 0.21, "r²SCAN": 0.2}, "part_of_each_relaxation_energy_from_ions_beyond_the_cell_eV": 0.21, "states": [{"charge": 2, "net_spin_μB": 1, "structure_in_HSE06": "One Ag lies 0.36 Å from a 4-fold site of Zn, with 4 O at 2.06 to 2.57 Å. One Si lies on a 4-fold site of Zn, with 4 O at 1.63 to 1.67 Å. Those two atoms are 3.58 Å apart.", "relaxation_is_a_rough_one_from_an_extended_curve_in": "r²SCAN", "relaxation_energy_eV": {"HSE06": 0.69, "DD-r²SCAN": 0.72, "HISS": 0.82, "r²SCAN": 0.45}, "phonon_energy_meV": {"HSE06": 21, "DD-r²SCAN": 23, "HISS": 26, "r²SCAN": 16}, "Huang_Rhys_factor": {"HSE06": 26.0, "DD-r²SCAN": 26.0, "HISS": 26.0, "r²SCAN": 18.0}}, {"charge": 1, "net_spin_μB": 0, "structure_in_HSE06": "One Ag lies on a 4-fold site of Zn, with 4 O at 2.21 to 2.44 Å. One Si lies on a 4-fold site of Zn, with 4 O at 1.63 to 1.66 Å. Those two atoms are 3.41 Å apart.", "relaxation_energy_eV": {"HSE06": 0.83, "DD-r²SCAN": 0.87, "HISS": 0.97, "r²SCAN": 0.56}, "phonon_energy_meV": {"HSE06": 21, "DD-r²SCAN": 23, "HISS": 26, "r²SCAN": 19}, "Huang_Rhys_factor": {"HSE06": 32.0, "DD-r²SCAN": 31.0, "HISS": 32.0, "r²SCAN": 21.0}}], "electron_capture": {"reaction": "Ag_Zn–Si_Zn(+2) + e⁻ → Ag_Zn–Si_Zn(+1)", "centre": "attractive", "energy_released_eV": {"HSE06": 2.15, "DD-r²SCAN": 2.61, "HISS": 2.78, "r²SCAN": 1.45}, "barrier_rests_on_an_extended_curve_in": "r²SCAN", "Marcus's_barrier_eV": {"HSE06": 0.64, "DD-r²SCAN": 1.04, "HISS": 1.0, "r²SCAN": 0.45}, "emitted_light_eV": {"HSE06": 1.32, "DD-r²SCAN": 1.74, "HISS": 1.81, "r²SCAN": 0.89}, "its_width_at_0_K_eV": {"HSE06": 0.4, "DD-r²SCAN": 0.41, "HISS": 0.45, "r²SCAN": 0.35}, "absorbed_light_that_frees_the_carrier_eV": {"DD-r²SCAN": 3.33}, "doubts_on_the_cross_section": "An attractive centre often captures much faster through its hydrogen-like states.", "direct_multiphonon_cross_section_at_300_K_cm²": {"HSE06": 2.1e-20, "DD-r²SCAN": 1.1e-23, "HISS": 1.8e-23, "r²SCAN": 6e-18}, "its_range_among_the_hybrids_in_decades": 3.3, "in_HSE06": {"coupling_eV_per_u½Å": 0.008, "coupling_taken_at": "Ag_Zn–Si_Zn(+1)", "Sommerfeld_factor_at_300_K": 18.0, "coefficient_at_300_K_cm³_per_s": 4.8e-13, "cross_section_cm²": {"150 K": 1.2e-21, "450 K": 2.3e-19}, "its_activation_energy_near_300_K_eV": 0.14}}, "hole_capture": {"reaction": "Ag_Zn–Si_Zn(+1) + h⁺ → Ag_Zn–Si_Zn(+2)", "centre": "repulsive", "energy_released_eV": {"HSE06": 0.39, "DD-r²SCAN": 0.74, "HISS": 0.69, "r²SCAN": -0.19}, "barrier_rests_on_an_extended_curve_in": "HISS", "barrier_on_the_curves_eV": {"HSE06": 0.04, "DD-r²SCAN": 0.0, "HISS": 0.01}, "Marcus's_barrier_eV": {"HSE06": 0.04, "DD-r²SCAN": 0.0, "HISS": 0.01, "r²SCAN": 0.24}, "absorbed_light_that_frees_the_carrier_eV": {"HSE06": 1.22, "DD-r²SCAN": 1.61, "HISS": 1.65, "r²SCAN": 0.36}, "doubts_on_the_cross_section": "With the coupling at Ag_Zn–Si_Zn(+1) instead, HSE06 gives 1.7e-19 cm².", "direct_multiphonon_cross_section_at_300_K_cm²": {"HSE06": 7e-18, "DD-r²SCAN": 3.4e-17, "HISS": 1.7e-17, "r²SCAN": 5.4e-22}, "its_range_among_the_hybrids_in_decades": 0.7, "in_HSE06": {"coupling_eV_per_u½Å": 0.024, "coupling_taken_at": "Ag_Zn–Si_Zn(+2)", "Sommerfeld_factor_at_300_K": 0.0015, "coefficient_at_300_K_cm³_per_s": 6.3e-11, "cross_section_cm²": {"150 K": 6.8e-19, "450 K": 2e-17}, "its_activation_energy_near_300_K_eV": 0.07}}, "agreement_between_methods": {"the_level_lies": {"in the gap's lower half": "HSE06, DD-r²SCAN and HISS", "outside the gap": "r²SCAN"}, "the_lower_barrier_on_the_curves_is": {"the hole's": "HSE06, DD-r²SCAN, HISS and r²SCAN"}, "the_electron's_capture_is": {"inverted": "HSE06, DD-r²SCAN, HISS and r²SCAN"}, "the_hole's_capture_is": {"not inverted": "HSE06, HISS and r²SCAN", "inverted": "DD-r²SCAN"}, "range_of_λ_among_the_hybrids_as_percent_of_its_mean": 16}, "atoms_in_HSE06": {"orbital_that_takes_the_carrier": "By Löwdin's projections at x = 0.5 and one k-point, which can make like atoms differ, it has 36% on Ag1 (mostly d), 26% on O7 (mostly p), 15% on O5 (mostly p) and 8% on O6 (mostly p), and 2% on the half of the atoms that is furthest from the defect.", "columns": "atom | place at x = 0, in Å from the defect's middle | move to x = 1, in Å | moments at x = 0 and 1, in μB | Bader charges likewise", "nearest_atoms": ["Ag1 | -1.79 -0.01 0.10 | 0.19 -0.02 -0.14 | 0.41 0.00 | 0.89 0.57", "Si1 | 1.79 0.01 -0.10 | 0.03 0.01 0.00 | 0.00 0.00 | 3.28 3.28", "O1 | 0.52 -0.84 -0.67 | 0.07 -0.03 -0.03 | 0.00 0.00 | -1.53 -1.52", "O2 | 3.18 -0.73 -0.61 | 0.03 0.01 0.01 | 0.00 0.00 | -1.52 -1.52", "O3 | 1.75 1.59 -0.62 | 0.03 0.00 -0.01 | 0.00 0.00 | -1.52 -1.53", "O4 | 1.77 0.03 1.57 | 0.00 0.00 -0.01 | 0.00 0.00 | -1.52 -1.52", "O5 | -3.31 -0.99 -0.91 | -0.07 -0.08 0.06 | 0.14 0.00 | -1.19 -1.27", "O6 | -1.40 0.10 2.15 | -0.07 -0.05 0.07 | 0.11 0.00 | -1.22 -1.28", "O7 | -1.52 1.93 -0.73 | 0.04 0.19 -0.07 | 0.23 0.00 | -1.15 -1.28", "Zn1 | -3.11 -0.89 2.59 | -0.02 -0.02 -0.03 | 0.01 0.00 | 1.30 1.31", "Zn2 | -1.51 1.88 -2.72 | 0.00 0.04 0.01 | 0.01 0.00 | 1.32 1.31"]}, "curves_in_HSE06": {"columns": "x | Q in u½Å | the cell's energy in eV above its own minimum, of Ag_Zn–Si_Zn(+2) | of Ag_Zn–Si_Zn(+1). Brackets mark a point that the curve leaves out, as one charge's electrons are changing their state there or before it, and a dash one that wasn't obtained.", "points": ["-2.03 | -6.75 | 2.590 | (4.915)", "-1.50 | -4.97 | 1.400 | 3.531", "-1.00 | -3.30 | 0.609 | 2.363", "-0.51 | -1.68 | 0.154 | 1.388", "0.00 | 0.00 | 0.000 | 0.618", "0.25 | 0.83 | 0.035 | 0.348", "0.50 | 1.66 | 0.133 | 0.154", "0.75 | 2.49 | 0.286 | 0.038", "1.00 | 3.32 | 0.479 | 0.000", "1.48 | 4.90 | (0.914) | 0.136", "2.01 | 6.67 | (1.462) | 0.588", "2.58 | 8.55 | – | 1.383", "3.20 | 10.61 | – | 2.582"]}, "host_crystal": {"primitive_cell_Å": ["3.2354 0.0000 0.0000", "-1.6177 2.8020 0.0000", "0.0000 0.0000 5.2115"], "supercell_matrix": [[2, 4, -1], [1, -3, -1], [-4, -3, -1]], "nearest_image_Å": 12.4, "means_over_directions_in_r²SCAN": {"optical_permittivity": 4.36, "static_permittivity": 9.08, "mean_longitudinal_optical_phonon_meV": 70}, "masses_of_one_band_and_valley_in_HSE06": {"electron": {"density_of_states": 0.25, "harmonic_mean": 0.25}, "hole": {"density_of_states": 1.7, "harmonic_mean": 0.7}}}, "notes_on_the_results": {"notes_with_values_in_HSE06_unless_they_name_another_method": ["In HISS the carrier changes its orbital on the defect between the minima. The curves keep to one orbital, so barriers beyond that change are less sure.", "In r²SCAN the level lies outside the gap, so one of the two charges would give up its carrier to a band."]}, "run_times": ["HSE06 relaxation and search for lower electronic states in our DFT code, 3 runs (140 atoms): 19 to 28 s each on one H100.", "HSE06 in our DFT code: both charges' relaxations, the points of both curves, and the searches for lower electronic states (140 atoms): 196 s on one H100.", "HSE06 relaxation of the perfect supercell, and band edges in the primitive cell, in our DFT code (140 atoms): 13 s on one H200.", "HSE06 electron–phonon couplings with the band edges in our DFT code (140 atoms): 114 s on one H100.", "DD-r²SCAN in our DFT code: both charges' relaxations, the points of both curves, and the searches for lower electronic states (140 atoms): 233 s on one H100.", "DD-r²SCAN relaxation of the perfect supercell, and band edges in the primitive cell, in our DFT code (140 atoms): 17 s on one H200.", "HISS in our DFT code: both charges' relaxations, the points of both curves, and the searches for lower electronic states (140 atoms): 234 s on one H100.", "HISS relaxation of the perfect supercell, and band edges in the primitive cell, in our DFT code (140 atoms): 26 s on one H200.", "r²SCAN in our DFT code: both charges' relaxations, the points of both curves, and the searches for lower electronic states (140 atoms): 712 s on 32 vCPUs (AMD EPYC 9755).", "r²SCAN relaxation of the perfect supercell, and band edges in the primitive cell, in our DFT code (140 atoms): 12 s on 32 vCPUs (AMD EPYC)."]}